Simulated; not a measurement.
{"formula": "AgAuF7", "space_group": "Pnma", "property": "band gap", "method": {"name": "HSE06, without phonons or spin–orbit coupling, but for the values that name the coupling", "program": "dft", "known_error": "We have no test on such magnets, and in our tests on 44 magnetic insulators of 3d metals HSE06 missed the measured gap by 0.7 eV on average."}, "notes": ["HSE06's band edges were sought on its k-mesh, at points where the ground state's bands lie at or near their edges, and where its own levels pointed to a narrower gap. So a place that symmetry doesn't fix is usually taken from those bands, and is only rough.", "That is with the moments along c, and is only an estimate, since a magnet's band edges may be other states in the two methods.", "Coordinates of k are in the reciprocal axes of the conventional cell.", "The remaining notes are on the crystal's structure and ground state.", "r²SCAN can choose the wrong magnetic order, or give one to a crystal that really has none."], "structure": {"cell": {"a": 7.697, "b": 7.164, "c": 10.118}, "sites": [["Ag", "4c", 0.136, 0.25, 0.2417], ["Au", "4c", 0.3078, 0.25, 0.556], ["F", "4c", 0.0371, 0.25, 0.0236], ["F", "4c", 0.0845, 0.25, 0.6331], ["F", "4c", 0.3895, 0.25, 0.1892], ["F", "8d", 0.1179, 0.5648, 0.1804], ["F", "8d", 0.2322, 0.0691, 0.4286]], "relaxed_in": "r²SCAN", "starting_structure": "a calculated one from the Materials Project"}, "values": {"band_gap_eV": 2.7, "gap_type": "indirect", "valence_top_at": "zone-boundary point k = (0.5, 0, 0.5)", "conduction_bottom_at": "Γ", "least_direct_gap_eV": 2.76, "least_direct_gap_at": "near k = (0.5, 0.3, 0.13)", "band_gap_with_spin_orbit_eV": 2.66, "sizes_of_the_largest_moments_within_atomic_spheres_μB": {"Ag": 0.58}}, "ground_state": {"method": "r²SCAN", "program": "dft", "energy_above_hull_meV_per_atom": 0, "band_gap_eV": 0.95, "band_gap_with_spin_orbit_eV": 0.91, "magnetic_order": "antiferromagnetic"}, "notes_on_the_results": {"notes": ["The gap with spin–orbit coupling is HSE06's, less the 0.04 eV that the coupling takes from the gap in r²SCAN on this structure."]}, "run_times": {"this_property": ["HSE06 single point with band energies (36 atoms, 18 k-points, bands at 9 k-points, spin-polarised): 1.8 min on 32 vCPUs (AMD EPYC)."]}}